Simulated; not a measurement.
{"material": "amorphous SiO₂/largely crystalline HfO₂ with an oxide layer of 75% Lu and 25% Sn", "family": "dipole layers between amorphous silica and largely crystalline hafnia", "design": {"dopant": "Sn", "codopant": "Lu", "share": 75}, "added_cations_1e14_per_cm2": {"Lu": 5.44, "Sn": 1.81}, "method": "Learned potentials made this structure. NEP89 quenched the two films, and PET-MAD relaxed them, and then, with every mass set to 25 u, melted the middle of the stack at 5000 K, held it at 3200 K for 4.5 ps, cooled it to 1400 K in 9 ps and then to 100 K, and relaxed it. r²SCAN at 500 eV (PAW, Γ point, dipole correction) then relaxed it for up to 12 steps, towards 0.12 eV/Å. Atoms tagged 0 stayed where the potentials put them, and those tagged 2 moved as one body. The undoped stacks' and crystalline oxides' values were calculated beforehand in the DFT code, with the same PAW files. A threshold shift is the vacuum step of a blank, which is the same stack with a layer of HfO₂, less this stack's.", "check_against_measurements": "This method missed its check: for six elements, differences between mean shifts were 0.32 V off, where 0.25 was allowed and predicting no change gives 0.44. That supports a large change's direction, and not its size. The other quantities are unchecked. No measured shift was compared for Lu. No measured shift was compared for Sn.", "limits": "There is no silicon channel, gate metal or fixed charge, and the layer was put at the interface by hand. The potentials have no explicit long-range electrostatics. PET-MAD's energies favour large dipoles more than r²SCAN's do, so it probably exaggerates differences between layers. The slab's free faces can set its gap. The melt's height is fixed by an assumed volume for each oxide, which the added thickness mostly repeats.", "note": "This is one small glass. Its step scatters from glass to glass by 0.6 to 1.2 V, depending on the layer, so only the mean of many is a prediction. A state's shares are as the DFT code divides it among the atoms, and another division would give other shares.", "zero_of_the_shifts": "The blank only adds HfO₂ to HfO₂, which should shift nothing, yet its vacuum step lies 0.26 ± 0.05 V from that of the stack with no layer, for an unknown cause. So the zero of these shifts is unsure by about that much, and those from the blank were mostly more negative than the measured ones.", "threshold_shift_of_all_cells_V": {"mean": -0.332, "standard_error": 0.072, "cells": 120, "mean_from_the_stack_with_no_layer": -0.061}, "r2SCAN": {"vacuum_step_hafnia_less_silica_eV": -1.99, "slab_gap_eV": 1.635, "highest_filled_state_shares": {"O": 0.93, "Si": 0.01, "Hf": 0.01, "Lu": 0.05, "Sn": 0.0}, "lowest_empty_state_shares": {"O": 0.54, "Si": 0.0, "Hf": 0.06, "Lu": 0.01, "Sn": 0.4}, "threshold_shift_V": 1.039, "largest_force_left_eV_per_angstrom": 0.487, "dopants": {"Lu": {"effective_coordination_number": 5.35, "oxygen_bond_angstrom": 2.232, "share_of_its_oxygens_on_Si": 0.42, "share_of_its_oxygens_on_Hf": 0.65}, "Sn": {"effective_coordination_number": 4.13, "oxygen_bond_angstrom": 1.999, "share_of_its_oxygens_on_Si": 0.33, "share_of_its_oxygens_on_Hf": 0.67}}, "Si_O_Si_bridges": 40, "oxygens_on_one_Si": 17, "O_O_bonds": 0}, "structure_from_the_learned_potentials": {"cell_angstrom": [10.5, 10.5, 29.0], "elements": "O O O O Si O O Si O O O Si O O Si O O Si O O O O O O O O O O Si O Si O Si O O Si O Si O O O O Si O Si O O Si O O Si Si Si O O Si O O O O O Si Si O Si Si O Si Si Si O O O O O O O O O O Hf Hf Hf Hf Hf O Hf O O Hf Hf O O O O O O O O Hf O O O Hf Hf O Hf O O Hf Hf O Hf O O Hf O O O O O O Hf O O Hf Hf Hf O O Hf Hf Hf O Hf O O O O O O O O O Lu Sn O O O O O O O O Sn Lu O O O Lu O Lu Lu O Lu", "tags": "010000101011000010001100101101100111011101101010101010001111111000110110212121212221211122121222221122121221111222212111122112112111222211111221111111111111111111111", "positions_angstrom": [[1.927, 1.31, 7.651], [6.318, 7.256, 15.47], [3.949, 4.829, 5.88], [0.362, 1.265, 5.53], [1.901, 1.433, 6.018], [4.692, 8.739, 5.396], [5.406, 5.069, 13.425], [2.369, 4.428, 6.01], [9.6, 1.205, 11.389], [0.579, 6.617, 7.453], [0.668, 6.73, 11.794], [3.874, 5.198, 12.888], [9.398, 4.539, 7.231], [5.057, 4.369, 8.08], [8.849, 8.543, 6.075], [2.846, 0.21, 5.503], [0.169, 9.344, 12.0], [0.757, 1.27, 8.767], [10.086, 7.746, 5.354], [2.122, 8.178, 5.874], [5.966, 1.211, 11.833], [8.8, 6.908, 10.15], [7.41, 8.107, 5.442], [7.438, 3.297, 8.456], [5.215, 2.439, 9.593], [5.612, 6.641, 6.689], [4.583, 7.973, 9.626], [2.7, 8.532, 11.57], [5.364, 5.053, 6.649], [9.642, 3.797, 11.902], [2.892, 2.305, 12.349], [6.166, 9.104, 7.514], [8.04, 3.655, 6.979], [1.221, 2.329, 12.358], [0.236, 5.216, 9.579], [9.229, 8.229, 9.215], [9.86, 1.13, 7.963], [10.108, 10.273, 10.822], [3.408, 1.406, 11.1], [0.597, 2.601, 9.732], [2.357, 2.89, 5.456], [8.867, 9.608, 9.978], [8.31, 9.985, 15.535], [6.804, 4.389, 6.168], [10.487, 2.585, 11.254], [1.598, 4.3, 7.465], [5.392, 8.347, 12.051], [5.981, 8.136, 6.206], [7.528, 9.511, 17.04], [1.528, 5.65, 5.255], [4.0, 9.827, 15.749], [9.491, 1.085, 6.375], [6.063, 3.744, 9.247], [8.904, 10.156, 5.924], [3.611, 9.394, 7.702], [0.962, 7.053, 5.936], [3.279, 3.874, 12.192], [0.326, 7.947, 9.53], [9.193, 8.384, 15.552], [0.854, 0.047, 9.796], [6.474, 4.545, 10.567], [4.974, 1.22, 10.592], [4.128, 7.8, 11.198], [8.875, 8.168, 7.649], [4.966, 9.235, 8.592], [0.256, 5.11, 7.969], [3.821, 6.281, 11.683], [10.432, 6.587, 10.376], [3.306, 9.262, 6.102], [1.282, 8.192, 12.315], [5.169, 10.441, 9.61], [8.444, 2.309, 6.155], [2.626, 6.6, 23.683], [2.474, 10.362, 20.06], [2.622, 1.351, 23.686], [5.382, 2.909, 15.454], [6.123, 9.04, 23.742], [7.27, 4.817, 15.669], [4.37, 1.39, 21.732], [3.329, 4.247, 16.729], [9.624, 5.229, 22.212], [4.374, 2.644, 23.316], [0.875, 7.892, 23.313], [8.428, 6.431, 15.443], [7.872, 7.893, 23.313], [0.686, 9.904, 17.628], [0.799, 6.111, 19.43], [7.28, 8.337, 19.316], [7.873, 1.393, 21.731], [0.874, 2.642, 23.314], [0.887, 9.248, 19.467], [2.624, 9.041, 23.745], [7.635, 9.714, 14.015], [0.875, 4.114, 21.925], [0.87, 1.392, 21.73], [2.624, 3.792, 23.743], [9.622, 6.597, 23.684], [7.871, 6.643, 21.729], [6.14, 5.731, 20.085], [0.791, 8.863, 15.667], [6.122, 6.599, 23.684], [9.624, 3.788, 23.737], [4.815, 8.606, 19.06], [2.626, 10.479, 22.217], [10.452, 1.413, 17.032], [6.123, 1.35, 23.686], [6.123, 5.229, 22.213], [6.85, 3.244, 18.057], [2.228, 7.615, 19.438], [1.55, 5.257, 15.776], [6.08, 7.952, 17.437], [7.873, 9.366, 21.926], [6.124, 10.479, 22.216], [9.624, 9.037, 23.737], [6.124, 3.791, 23.74], [7.958, 10.224, 19.038], [4.371, 6.64, 21.727], [1.34, 8.119, 13.898], [7.451, 0.964, 15.616], [4.226, 2.509, 19.054], [7.82, 6.581, 17.509], [4.373, 4.114, 21.926], [4.373, 7.891, 23.314], [10.132, 5.352, 14.931], [1.761, 2.073, 17.722], [7.874, 2.644, 23.314], [7.395, 2.875, 16.233], [8.006, 6.505, 19.512], [4.374, 9.364, 21.927], [2.712, 5.135, 19.982], [2.693, 3.635, 18.491], [4.222, 6.815, 19.572], [9.625, 10.479, 22.214], [0.877, 9.365, 21.927], [2.624, 5.229, 22.213], [7.873, 4.115, 21.925], [10.045, 7.625, 19.204], [9.445, 2.9, 16.144], [6.255, 0.512, 19.792], [4.932, 6.235, 17.79], [7.768, 3.009, 13.799], [9.624, 1.347, 23.686], [0.873, 6.64, 21.729], [9.561, 5.255, 20.091], [3.254, 2.206, 15.709], [6.358, 8.241, 13.716], [8.901, 1.235, 18.144], [9.888, 0.176, 15.489], [4.319, 0.569, 16.808], [5.019, 9.86, 14.458], [1.292, 7.147, 16.454], [3.616, 1.775, 13.688], [1.398, 3.258, 15.14], [1.052, 4.875, 17.862], [6.144, 2.854, 19.856], [9.987, 3.313, 14.099], [9.658, 10.151, 20.117], [3.118, 5.533, 14.346], [7.765, 6.656, 13.471], [7.357, 4.668, 12.442], [4.311, 8.481, 16.525], [4.214, 0.277, 18.967], [5.143, 5.148, 15.687], [2.424, 10.158, 15.432], [6.079, 1.312, 13.88]]}, "structure_after_r2SCAN": {"cell_angstrom": [10.5, 10.5, 29.0], "elements": "O O O O Si O O Si O O O Si O O Si O O Si O O O O O O O O O O Si O Si O Si O O Si O Si O O O O Si O Si O O Si O O Si Si Si O O Si O O O O O Si Si O Si Si O Si Si Si O O O O O O O O O O Hf Hf Hf Hf Hf O Hf O O Hf Hf O O O O O O O O Hf O O O Hf Hf O Hf O O Hf Hf O Hf O O Hf O O O O O O Hf O O Hf Hf Hf O O Hf Hf Hf O Hf O O O O O O O O O Lu Sn O O O O O O O O Sn Lu O O O Lu O Lu Lu O Lu", "tags": "010000101011000010001100101101100111011101101010101010001111111000110110212121212221211122121222221122121221111222212111122112112111222211111221111111111111111111111", "positions_angstrom": [[1.927, 1.31, 7.651], [6.456, 7.201, 15.388], [3.949, 4.829, 5.88], [0.362, 1.265, 5.53], [1.901, 1.433, 6.018], [4.692, 8.739, 5.396], [5.522, 5.049, 13.314], [2.369, 4.428, 6.01], [9.671, 1.18, 11.405], [0.579, 6.617, 7.453], [0.7, 6.702, 11.754], [3.984, 5.15, 12.777], [9.398, 4.539, 7.231], [5.057, 4.369, 8.08], [8.849, 8.543, 6.075], [2.846, 0.21, 5.503], [0.252, 9.324, 12.01], [0.757, 1.27, 8.767], [10.086, 7.746, 5.354], [2.122, 8.178, 5.874], [5.995, 1.244, 11.754], [8.81, 6.897, 10.138], [7.41, 8.107, 5.442], [7.438, 3.297, 8.456], [5.191, 2.405, 9.505], [5.612, 6.641, 6.689], [4.62, 7.934, 9.576], [2.768, 8.485, 11.526], [5.364, 5.053, 6.649], [9.701, 3.779, 11.847], [2.958, 2.241, 12.291], [6.166, 9.104, 7.514], [8.04, 3.655, 6.979], [1.284, 2.328, 12.328], [0.239, 5.204, 9.577], [9.228, 8.228, 9.21], [9.86, 1.13, 7.963], [10.16, 10.238, 10.827], [3.415, 1.351, 11.028], [0.636, 2.606, 9.71], [2.357, 2.89, 5.456], [8.892, 9.592, 10.014], [8.455, 9.905, 15.407], [6.804, 4.389, 6.168], [10.537, 2.557, 11.209], [1.598, 4.3, 7.465], [5.47, 8.248, 11.986], [5.981, 8.136, 6.206], [7.701, 9.436, 16.953], [1.528, 5.65, 5.255], [4.113, 9.684, 15.669], [9.491, 1.085, 6.375], [6.05, 3.714, 9.214], [8.904, 10.156, 5.924], [3.611, 9.394, 7.702], [0.962, 7.053, 5.936], [3.396, 3.794, 12.152], [0.332, 7.951, 9.516], [9.308, 8.314, 15.425], [0.882, 0.043, 9.791], [6.464, 4.463, 10.57], [4.983, 1.211, 10.527], [4.182, 7.745, 11.132], [8.875, 8.168, 7.649], [4.966, 9.235, 8.592], [0.256, 5.11, 7.969], [3.867, 6.214, 11.577], [10.443, 6.584, 10.344], [3.306, 9.262, 6.102], [1.352, 8.143, 12.26], [5.207, 10.397, 9.635], [8.444, 2.309, 6.155], [2.813, 6.302, 23.516], [2.644, 10.181, 19.905], [2.808, 1.053, 23.519], [5.516, 2.831, 15.326], [6.31, 8.742, 23.575], [7.413, 4.792, 15.471], [4.558, 1.092, 21.565], [3.551, 4.246, 16.609], [9.811, 4.931, 22.044], [4.561, 2.345, 23.149], [1.062, 7.594, 23.146], [8.608, 6.369, 15.285], [8.059, 7.595, 23.146], [0.86, 9.817, 17.511], [0.955, 5.929, 19.313], [7.41, 8.202, 19.234], [8.06, 1.095, 21.564], [1.061, 2.344, 23.147], [1.022, 9.141, 19.319], [2.811, 8.743, 23.578], [7.752, 9.634, 13.89], [1.062, 3.816, 21.758], [1.057, 1.094, 21.563], [2.811, 3.494, 23.576], [9.809, 6.299, 23.517], [8.058, 6.344, 21.562], [6.534, 4.887, 19.944], [0.91, 8.772, 15.572], [6.309, 6.301, 23.516], [9.811, 3.49, 23.57], [4.971, 8.703, 18.96], [2.813, 10.181, 22.05], [10.683, 1.326, 16.912], [6.31, 1.052, 23.519], [6.31, 4.931, 22.046], [7.34, 3.206, 17.793], [2.327, 7.514, 19.278], [1.7, 5.228, 15.644], [6.233, 7.893, 17.351], [8.06, 9.068, 21.759], [6.311, 10.181, 22.049], [9.811, 8.739, 23.57], [6.311, 3.493, 23.573], [8.128, 10.172, 18.874], [4.558, 6.342, 21.56], [1.46, 7.996, 13.844], [7.575, 0.856, 15.514], [4.505, 2.577, 18.94], [7.994, 6.498, 17.365], [4.56, 3.816, 21.759], [4.56, 7.593, 23.146], [10.293, 5.27, 14.814], [2.05, 1.961, 17.63], [8.061, 2.345, 23.147], [7.609, 2.819, 15.874], [8.306, 6.406, 19.316], [4.561, 9.066, 21.76], [2.869, 5.037, 19.845], [2.882, 3.616, 18.322], [4.226, 6.969, 19.508], [9.812, 10.181, 22.047], [1.064, 9.067, 21.76], [2.811, 4.93, 22.046], [8.06, 3.817, 21.758], [10.164, 7.436, 19.091], [9.638, 2.753, 15.992], [6.491, 0.764, 19.47], [5.153, 6.228, 17.948], [7.926, 2.909, 13.721], [9.811, 1.049, 23.519], [1.06, 6.342, 21.562], [9.759, 5.034, 19.911], [3.434, 2.135, 15.603], [6.492, 8.148, 13.604], [9.208, 1.118, 18.1], [10.033, 0.08, 15.406], [4.467, 0.451, 16.697], [5.139, 9.724, 14.384], [1.358, 7.058, 16.425], [3.685, 1.644, 13.601], [1.591, 3.22, 15.072], [1.228, 4.728, 17.725], [6.397, 2.912, 19.399], [10.218, 3.236, 13.982], [9.79, 9.928, 19.969], [3.249, 5.505, 14.238], [7.913, 6.624, 13.353], [7.496, 4.61, 12.347], [4.41, 8.331, 16.454], [4.338, 0.317, 18.844], [5.297, 5.104, 15.503], [2.55, 10.038, 15.35], [6.135, 1.158, 13.767]]}, "run_times": ["melt and quench of 2 cells with the learned potential PET-MAD, 64 runs (165 atoms): 3,863 to 7,156 s each on 4 vCPUs (AMD EPYC).", "r²SCAN relaxation, 128 runs (165 atoms): 141 to 1,082 s each on 16 vCPUs (AMD EPYC, Intel Xeon).", "HSE06 single point, 4 runs (165 atoms): 471 to 678 s each on 16 vCPUs (AMD EPYC)."]}